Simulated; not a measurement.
{"layers_of": "Si", "formula": "Si", "series": "Only the coverage changes.", "face": "Pt(111)", "about": "Part of a network of reactions for the thermal atomic layer deposition of Pt on itself. The slab was cut from the crystal at rev-vdW-DF2's lattice (a = 3.954 Å), and is 6.8 Å thick, with its lowest 50% of atoms held. In rev-vdW-DF2's tests of this slab with Cl, CO and an adatom, a finer k-mesh than the energies' moved an energy of adsorption by up to 0.02 eV (1.5%), a wider cell (where the site was the same) by 0.03 eV (1.7%), and more held layers by 0.04 eV (2.7%), where the percentages are of those energies' mean size.", "method": "Plane-wave PAW DFT in our DFT code. rev-vdW-DF2 made the structures and vibrations, from starts that learned potentials proposed, and r²SCAN+rVV10, optB88-vdW and RPBE are single points on those structures. optB88-vdW is close kin to rev-vdW-DF2, so their agreement shows little. RPBE has no dispersion, so it binds large fragments too weakly, to the slab and to each other. A star marks what is adsorbed. Energies are electronic, with no zero-point energy unless they say so. PET-MAD ran with D3 dispersion. The slab is Pt76, with its lowest 38 atoms held, in a cell of 1.29 nm² by 22.5 Å, with a dipole correction. Its k-mesh is 2×2 shifted for structures and 3×3 shifted for energies, which are extrapolated from a Gaussian smearing of 0.2 eV. Each energy had a search for lower electronic states. rev-vdW-DF2's also tested for a magnet, and the other methods have spin only where it found one. Each layer is the lowest that was found with every copy whole and touching the slab, and with no atom of the slab over about 1.8 Å from its site. It has to repeat with the cell, so an order that doesn't fit is missed. Copies may not come within bonding distance, of about 1.25 single bonds, except by metal, Si or B atoms, or as bare P. Nothing here tests a layer against breaking up, or against a compound of the film.", "known_errors": ["Against 9 binding energies of H, O and small molecules on Ru, Rh and Ir, derived from measurements, the mean absolute error was 0.33 eV (29% of the mean size) in rev-vdW-DF2, 0.49 (43%) in r²SCAN+rVV10, 0.33 (29%) in optB88-vdW and 0.29 (25%) in RPBE. In rev-vdW-DF2, all of them were too strong. RPBE's error is mostly that of NH₃ and two alkanes, which it binds too weakly or not at all. In rev-vdW-DF2, 7 differences between them of over 0.2 eV (0.61 on average) were 25% off, and 100% had the right sign. So rev-vdW-DF2 missed our pass mark (0.2 eV and 25%, with differences under 50% off and 85% right in sign). Trends between faces are barely tested. No measured case had a halogen, a precursor or a large ligand, or was on Mo or a compound.", "Against the 7 densest layers seen in vacuum on Ru and Rh, the mean absolute error was 0.10 of a layer (17% of the mean size) in rev-vdW-DF2, 0.14 (23%) in r²SCAN+rVV10, 0.10 (17%) in optB88-vdW and 0.08 (14%) in RPBE. Ours end where one more molecule binds by under 30 kT, partly at assumed temperatures, and Cl's and Br's were 56% and 31% too dense in rev-vdW-DF2, though slow sticking may limit the measured ones. Against 2 measured falls of binding with coverage on Ru, the mean absolute error was 0.18 eV (41% of the mean size) in rev-vdW-DF2, 0.15 (34%) in r²SCAN+rVV10, 0.18 (40%) in optB88-vdW and 0.07 (16%) in RPBE. So rev-vdW-DF2 met our pass mark (20% in the layers, and 0.2 eV and 50% in the falls). No measured case was of a large ligand, or on Mo or a compound.", "For 42 random fragments and faces, a search twice as long from another seed differed by 0.010 eV a copy on average over 216 counts (4% of their mean change with coverage), and 0.24 at worst, where no atom of the slab had moved by over 0.8 Å. Where one had, it was 0.037 eV a copy on average over 69 counts (11% of their mean change with coverage), and 0.23 at worst.", "In 54 random cases with no spin in the narrower cells, VASP's r²SCAN+rVV10 gave the changes in a copy's mean energy with coverage within 0.011 eV of this program's on average (2.4% of their mean size), and 0.05 eV at worst."], "search": "At each count the learned potential PET-MAD began 64 to 112 relaxations, of ordered and random arrangements and of changes to the lowest. Another learned potential also ranked the lowest, with short anneals. DFT relaxed up to 4 of each count, and a lower one may exist.", "reaction": "SiH4(g) → Si* + 2 H2(g)", "how_to_read": "A further copy's energy is the mean for those added since the row before. Structures have z from the clean slab's highest atom. Only the last listed copy vibrates, with everything else still, and it needn't be a typical one.", "clean_face_in_rev-vdW-DF2": {"sides_Å": [[12.19, 0.0], [-6.09, 10.55]], "repeats_of_its_smallest_cell": 19, "work_function_eV": 5.95, "highest_atoms_Å": "Pt -1.60 6.85 -2.30; Pt -1.92 9.63 -2.30; Pt 1.61 0.18 -2.30; Pt 1.29 2.96 -2.30; Pt 0.96 5.74 -2.30; Pt 0.64 8.51 -2.30; Pt 3.85 1.85 -2.30; Pt 3.53 4.63 -2.30; Pt 3.21 7.40 -2.30; Pt 2.89 10.18 -2.30; Pt 6.42 0.74 -2.30; Pt 6.10 3.52 -2.30; Pt 5.78 6.29 -2.30; Pt 5.45 9.07 -2.30; Pt 8.66 2.40 -2.30; Pt 8.34 5.18 -2.30; Pt -4.17 7.96 -2.30; Pt 11.23 1.29 -2.30; Pt -1.28 4.07 -2.30; Pt -3.20 6.67 0.00; Pt -3.52 9.45 0.00; Pt 0.01 0.00 0.00; Pt -0.31 2.78 0.00; Pt -0.63 5.56 0.00; Pt -0.96 8.34 0.00; Pt 2.25 1.67 0.00; Pt 1.93 4.45 0.00; Pt 1.61 7.23 0.00; Pt 1.29 10.01 0.00; Pt 4.82 0.56 0.00; Pt 4.50 3.34 0.00; Pt 4.18 6.12 0.00; Pt 3.86 8.89 0.00; Pt 7.06 2.23 0.00; Pt 6.74 5.01 0.00; Pt 6.42 7.78 0.00; Pt 9.63 1.12 0.00; Pt 9.31 3.89 0.00"}, "layers": [{"copies": 1, "per_nm²": 0.8, "each_further_copy_eV": {"rev-vdW-DF2": -1.85, "r²SCAN+rVV10": -1.94, "optB88-vdW": -1.75, "RPBE": -1.42, "range": "0.52 eV, 30% of their mean size (0.19 eV without RPBE)", "signs": "agree"}, "in_rev-vdW-DF2": {"copies_by_their_bonds": {"Si to 3 Pt": 1}, "bonds_to_the_slab_Å": {"Si–Pt": "2.33"}, "mean_bader_charge_e": 1.17, "work_function_eV": 5.72, "largest_move_of_a_slab_atom_Å": 0.12, "the_last_copy's_wavenumbers_cm-1": "227 228 336", "structure_Å": "Si 6.11 3.53 1.68"}}, {"copies": 3, "per_nm²": 2.3, "each_further_copy_eV": {"rev-vdW-DF2": -1.77, "r²SCAN+rVV10": -1.83, "optB88-vdW": -1.68, "RPBE": -1.35, "range": "0.48 eV, 29% of their mean size (0.15 eV without RPBE)", "signs": "agree"}, "mean_of_all_copies_eV": {"rev-vdW-DF2": -1.8, "r²SCAN+rVV10": -1.87, "optB88-vdW": -1.7, "RPBE": -1.37}, "in_rev-vdW-DF2": {"copies_by_their_bonds": {"Si to 3 Pt": 3}, "bonds_to_the_slab_Å": {"Si–Pt": "2.33 to 2.34"}, "to_the_nearest_other_copy_Å": "4.88 to 5.61", "mean_bader_charge_e": 1.14, "work_function_eV": 5.37, "largest_move_of_a_slab_atom_Å": 0.12, "the_last_copy's_wavenumbers_cm-1": "224 225 340", "structure_Å": "Si 6.11 3.48 1.71; Si 0.98 5.75 1.72; Si -4.17 7.98 1.70"}}, {"copies": 6, "per_nm²": 4.7, "each_further_copy_eV": {"rev-vdW-DF2": -1.61, "r²SCAN+rVV10": -1.65, "optB88-vdW": -1.52, "RPBE": -1.17, "range": "0.48 eV, 32% of their mean size (0.13 eV without RPBE)", "signs": "agree"}, "mean_of_all_copies_eV": {"rev-vdW-DF2": -1.71, "r²SCAN+rVV10": -1.76, "optB88-vdW": -1.61, "RPBE": -1.27}, "in_rev-vdW-DF2": {"copies_by_their_bonds": {"Si to 3 Pt": 6}, "bonds_to_the_slab_Å": {"Si–Pt": "2.34"}, "to_the_nearest_other_copy_Å": "4.26", "mean_bader_charge_e": 1.1, "work_function_eV": 5.08, "largest_move_of_a_slab_atom_Å": 0.12, "the_last_copy's_wavenumbers_cm-1": "215 217 348", "structure_Å": "Si 5.47 2.04 1.78; Si 2.89 10.18 1.73; Si 0.96 5.73 1.73; Si -2.57 8.12 1.78; Si 5.78 6.29 1.72; Si 0.63 1.48 1.78"}}, {"copies": 7, "per_nm²": 5.4, "each_further_copy_eV": {"rev-vdW-DF2": -1.11, "r²SCAN+rVV10": -1.13, "optB88-vdW": -0.98, "RPBE": -0.63, "range": "0.50 eV, 52% of their mean size (0.15 eV without RPBE)", "signs": "agree"}, "mean_of_all_copies_eV": {"rev-vdW-DF2": -1.62, "r²SCAN+rVV10": -1.67, "optB88-vdW": -1.52, "RPBE": -1.18}, "in_rev-vdW-DF2": {"copies_by_their_bonds": {"Si to 3 Pt": 7}, "bonds_to_the_slab_Å": {"Si–Pt": "2.33 to 2.41"}, "to_the_nearest_other_copy_Å": "3.59 to 4.26", "mean_bader_charge_e": 1.08, "work_function_eV": 5.01, "largest_move_of_a_slab_atom_Å": 0.2, "the_last_copy's_wavenumbers_cm-1": "194 233 339", "structure_Å": "Si 6.01 3.33 1.78; Si 2.87 10.17 1.73; Si 2.56 5.93 1.79; Si 7.43 6.63 1.81; Si 0.73 1.33 1.82; Si -1.90 9.62 1.74; Si -1.40 4.21 1.79"}}, {"copies": 12, "per_nm²": 9.3, "each_further_copy_eV": {"rev-vdW-DF2": -0.62, "r²SCAN+rVV10": -0.6, "optB88-vdW": -0.44, "RPBE": -0.28, "range": "0.34 eV, 70% of their mean size (0.18 eV without RPBE)", "signs": "agree"}, "mean_of_all_copies_eV": {"rev-vdW-DF2": -1.21, "r²SCAN+rVV10": -1.22, "optB88-vdW": -1.07, "RPBE": -0.8}, "in_rev-vdW-DF2": {"copies_by_their_bonds": {"Si to 3 Pt": 12}, "bonds_to_the_slab_Å": {"Si–Pt": "2.34 to 2.46"}, "to_the_nearest_other_copy_Å": "2.70 to 2.92", "contacts_of_bonding_length_between_copies": {"Si–Si": 12}, "mean_bader_charge_e": 0.82, "work_function_eV": 5.13, "largest_move_of_a_slab_atom_Å": 0.22, "the_last_copy's_wavenumbers_cm-1": "184 193 275", "structure_Å": "Si -1.22 4.01 1.86; Si 2.50 5.80 1.90; Si -4.17 7.92 1.92; Si -1.66 6.76 1.92; Si 4.42 10.34 1.94; Si 3.80 1.89 1.93; Si 1.66 0.19 1.94; Si -0.27 9.79 1.94; Si 2.24 8.70 1.93; Si 5.87 6.28 1.92; Si 8.64 2.49 1.91; Si 6.15 3.53 1.92"}}, {"copies": 15, "per_nm²": 11.7, "mean_of_all_copies_eV": {"rev-vdW-DF2": -1.03, "r²SCAN+rVV10": -1.07, "optB88-vdW": -0.89, "RPBE": -0.68}, "in_rev-vdW-DF2": {"copies_by_their_bonds": {"Si to 3 Pt": 11, "Si to 2 Pt": 3, "Si to 1 Pt": 1}, "bonds_to_the_slab_Å": {"Si–Pt": "2.32 to 3.00"}, "to_the_nearest_other_copy_Å": "2.35 to 2.75", "contacts_of_bonding_length_between_copies": {"Si–Si": 19}, "mean_bader_charge_e": 0.63, "work_function_eV": 4.74, "largest_move_of_a_slab_atom_Å": 1.45, "the_last_copy_is_bonded": "Si to 3 Pt", "the_last_copy's_wavenumbers_cm-1": "195 224 269", "structure_Å": "Si -2.31 5.68 2.15; Si 2.82 1.20 2.39; Si 5.09 1.92 1.92; Si 2.23 8.81 1.88; Si -2.17 8.06 2.05; Si 9.55 1.79 2.41; Si 7.31 2.57 2.44; Si -5.78 8.90 2.14; Si -1.11 3.60 2.23; Si 4.39 10.19 1.96; Si 1.09 5.73 1.95; Si 1.26 2.99 1.88; Si 7.63 4.89 2.25; Si 5.78 6.45 1.82; Si -0.23 9.78 1.89"}}, {"copies": 19, "per_nm²": 14.8, "mean_of_all_copies_eV": {"rev-vdW-DF2": -0.86, "r²SCAN+rVV10": -0.9, "optB88-vdW": -0.72, "RPBE": -0.52}, "in_rev-vdW-DF2": {"copies_by_their_bonds": {"Si to 3 Pt": 11, "Si to 1 Pt": 4, "Si to 2 Pt": 4}, "bonds_to_the_slab_Å": {"Si–Pt": "2.28 to 2.95"}, "to_the_nearest_other_copy_Å": "2.30 to 3.01", "contacts_of_bonding_length_between_copies": {"Si–Si": 27}, "mean_bader_charge_e": 0.49, "work_function_eV": 4.55, "largest_move_of_a_slab_atom_Å": 1.1, "the_last_copy_is_bonded": "Si to 3 Pt", "the_last_copy's_wavenumbers_cm-1": "199 261 310", "structure_Å": "Si -0.93 7.14 2.07; Si 9.19 6.86 3.09; Si 5.53 8.59 2.32; Si -4.26 8.55 2.04; Si 3.20 7.43 2.13; Si 4.17 4.35 2.15; Si 8.03 5.17 2.01; Si 13.25 2.01 2.06; Si -1.23 3.96 1.95; Si 2.26 9.60 2.18; Si 7.90 2.88 2.29; Si 1.16 6.11 2.06; Si 9.36 1.10 2.46; Si 1.94 4.06 2.78; Si 5.58 2.44 2.09; Si 11.57 0.43 2.34; Si 6.01 -1.16 2.05; Si 2.72 0.25 2.04; Si 5.77 6.11 2.10"}}, {"copies": 20, "per_nm²": 15.5, "mean_of_all_copies_eV": {"rev-vdW-DF2": -0.82, "r²SCAN+rVV10": -0.85, "optB88-vdW": -0.68, "RPBE": -0.48}, "in_rev-vdW-DF2": {"copies_by_their_bonds": {"Si to 3 Pt": 9, "Si to 2 Pt": 6, "Si to 1 Pt": 4, "no bond to the slab": 1}, "bonds_to_the_slab_Å": {"Si–Pt": "2.38 to 2.98"}, "to_the_nearest_other_copy_Å": "2.28 to 2.91", "contacts_of_bonding_length_between_copies": {"Si–Si": 30}, "mean_bader_charge_e": 0.42, "work_function_eV": 4.6, "largest_move_of_a_slab_atom_Å": 0.26, "the_last_copy_is_bonded": "Si to 3 Pt", "the_last_copy's_wavenumbers_cm-1": "225 235 285", "structure_Å": "Si -0.83 7.27 2.22; Si 9.11 6.89 2.56; Si 5.36 8.59 2.36; Si -4.45 8.74 2.15; Si 3.11 7.48 2.10; Si 4.17 4.36 2.16; Si 8.11 4.92 1.97; Si 13.17 1.94 2.08; Si -1.32 3.96 1.95; Si 2.05 9.58 2.33; Si 7.56 2.78 2.63; Si 1.15 6.07 2.08; Si -0.28 9.60 2.00; Si 9.16 1.10 2.51; Si 1.92 4.01 2.70; Si 5.36 2.25 2.05; Si 11.36 0.45 2.17; Si 4.60 0.50 3.45; Si 2.80 0.29 1.96; Si 5.84 6.09 2.06"}}], "denser_layers": "With 23 copies DFT's relaxations left no such layer: a copy rose out of contact with the slab (7 starts). So the last row is where the search ended, and a real layer may saturate before or after it.", "whether_the_methods_agree_on_further_copies": {"margin_eV": 0.05, "on_each_member's_sign": {"agree": 5, "disagree": 0}, "on_each_pair's_order": {"agree": 10, "disagree": 0}}, "doubts": ["Some of these results are doubtful; see the notes after them."], "notes_on_the_results": {"doubts": ["With 15, 19 in the cell, atoms of the slab move by up to 1.4 Å, which the listed structures don't show. So those energies include a lifting of atoms or a rebuilding of the face, which wasn't searched for itself. They can lie several eV a cell above the lowest, so no further copy's energy is listed between such a row and the next."]}, "run_times": ["a search for a fragment's layers with the learned potential PET-MAD (104 atoms): 5,655 s on 16 vCPUs (AMD EPYC).", "anneals by molecular dynamics, and relaxations with a learned potential, and not DFT, 10 runs (77 to 100 atoms): 96 to 144 s each on one shared H100.", "relaxations with a learned potential, and not DFT, 10 runs (77 to 100 atoms): 1 to 6 s each on one shared H100.", "rev-vdW-DF2 relaxation of a slab in our DFT code, 41 runs (76 to 100 atoms): 60 to 781 s each on 16 vCPUs (AMD EPYC, Intel Xeon).", "rev-vdW-DF2 single point on a slab in our DFT code, with a search for lower electronic states, 10 runs (76 to 96 atoms): 46 to 1,246 s each on 16 vCPUs (AMD EPYC, Intel Xeon).", "r²SCAN+rVV10 single point on a slab in our DFT code, with a search for lower electronic states, 9 runs (76 to 96 atoms): 208 to 431 s each on 16 vCPUs (AMD EPYC, Intel Xeon).", "optB88-vdW single point on a slab in our DFT code, with a search for lower electronic states, 9 runs (76 to 96 atoms): 58 to 242 s each on 16 vCPUs (AMD EPYC, Intel Xeon).", "RPBE single point on a slab in our DFT code, with a search for lower electronic states, 9 runs (76 to 96 atoms): 52 to 174 s each on 16 vCPUs (AMD EPYC, Intel Xeon).", "rev-vdW-DF2 force constants of an adsorbate by finite differences in our DFT code, 8 runs (77 to 96 atoms): 103 to 329 s each on 16 vCPUs (AMD EPYC, Intel Xeon)."]}